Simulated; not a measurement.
{"formula": "MgInSn2Se5", "space_group": "Cmc2_1", "property": "plasma frequency and Fermi velocity", "method": {"name": "r²SCAN+rVV10", "program": "The DFT code and BoltzTraP2 26.3.1", "known_error": "In our tests on 28 metals, its plasma frequencies missed the measured ones by 13% in the median and were mostly too high, most of all in the magnets Fe and FeSn, at 1.7 and 2.6 times the measured."}, "notes": ["BoltzTraP2 interpolated the bands from 564 irreducible k-points. The sums over the Fermi surface are at 300 K, without spin–orbit coupling. The plasma frequency is Drude's, unscreened. All electrons are taken to have one mean free path λ, which isn't calculated. Correlations that make electrons heavier are left out."], "values": {"plasma_frequency_eV": 1.41, "rms_fermi_velocity_1e5_m_per_s": 3.48, "resistivity_times_mean_free_path_1e-16_ohm_m2": 88.4, "lowest_plasma_frequency_eV": 0.49, "highest_plasma_frequency_eV": 2.23, "resistivity_times_mean_free_path_along_best_axis_1e-16_ohm_m2": 36.5, "resistivity_times_mean_free_path_along_worst_axis_1e-16_ohm_m2": 525}, "structure": {"cell": {"a": 3.941, "b": 18.804, "c": 12.883}, "sites": [["Mg", "4a", 0, 0.1951, 0], ["In", "4a", 0, 0.4452, 0.3996], ["Sn", "4a", 0, 0.1217, 0.2961], ["Sn", "4a", 0, 0.167, 0.6631], ["Se", "4a", 0, 0.0464, 0.0236], ["Se", "4a", 0, 0.3063, 0.6477], ["Se", "4a", 0, 0.31, 0.3455], ["Se", "4a", 0, 0.3436, 0.0179], ["Se", "4a", 0, 0.4771, 0.7395]], "relaxed_in": "r²SCAN+rVV10", "starting_structure": "a calculated one from the Alexandria database"}, "ground_state": {"method": "r²SCAN+rVV10", "program": "dft", "energy_above_hull_meV_per_atom": 105, "magnetic_order": "none"}, "notes_on_the_results": {"notes": ["The plasma frequency is 2.23 eV along a, 0.88 along c and 0.49 along b, with a root mean square of 1.41. On their own k-mesh, these sums have 0.17 states per eV and atom at the Fermi level.", "The resistivity times λ is 36.5 × 10⁻¹⁶ Ω m² along a, 217 along c and 525 along b, with a harmonic mean of 88.4."]}, "run_times": {"this_property": ["r²SCAN+rVV10 single point with band energies, 7 runs (18 atoms, 120 k-points): from 21 s (bands at 44 k-points) to 6.0 min (bands at 320 k-points) on 16 vCPUs, summing to 17 min.", "BoltzTraP2, band interpolation and Boltzmann transport, 4 runs (18 atoms, 4 bands): from 2 s (44 irreducible k-points) to 3 s (564 irreducible k-points) on 4 vCPUs (AMD EPYC), summing to 10 s.", "Together these used 4.7 vCPU-hours."]}}